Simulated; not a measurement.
{"material": "amorphous MgSiO₃ on Ge₇Sn", "family": "amorphous insulators on silicon, germanium and other cubic channels", "design": {"channel": "Ge7Sn", "host": "Mg", "guest": "Si", "share": 0.5, "nitrogen": 0}, "what": "one periodic stack of amorphous MgSiO₃ and Ge₇Sn(001), with two interfaces", "formula": "Mg31Sn12Ge76O109Si31", "method": "A stack is periodic, with two abrupt interfaces on Ge₇Sn(001), and has no native oxide, interlayer, hydrogen or fixed charge. The insulator has just enough extra anions to take the electrons of the faces' cut bonds. The channel is an unstrained, ordered cell of eight atoms, and not a random alloy. The insulator was melted and quenched between the faces by the learned potential PET-MAD, with every mass set to 25 u, under restraints that keep the channel whole, its back bonds free of anions, the anions apart and the film unpolarised. Then r²SCAN relaxed it for up to about eight steps at one k-point, with the channel's inner planes held, and lined up the two sides by the potentials at their atoms. The insulator's edges are medians over 6 cells of the glass alone, which PET-MAD quenched and r²SCAN relaxed. They are from PBE0 with 1/ε∞ of exact exchange, in one snapshot of PET-MAD's zero-point and 300 K vibrations. The channel's edges are HSE06's at r²SCAN's lattice, with the valence edge raised as spin–orbit coupling raises r²SCAN's. The code is our DFT code, but for the channel's lattice and spin–orbit shift and the glass's ε∞, which are VASP's.", "check_against_measurements": {"summary": "This method failed its check, against internal photoemission from one group on 12 channels and photoemission from seven groups on silicon. Between channels, a change in the insulator's conduction edge over the channel's valence edge was 0.68 eV off (root mean square), where 0.5 was allowed and predicting no change gives 0.70. A change of insulator was 0.69 eV off for electrons, against 0.64, and 0.87 for holes, against 0.92. Without silica, both were about twice as far off as predicting no change. Against internal photoemission, the conduction edges of insulators other than silica lay 0.5 eV too low on silicon, on average, and 0.5 eV too high on germanium. Barriers for holes were 0.7 eV too high on average, and Al₂O₃'s and HfO₂'s on silicon 0.9 to 2.3 eV too high. Nine of the alloy channels weren't compared, SiGe among them. The channel's gap, which the barrier for electrons subtracts, is unchecked, as are the density, the permittivity and the bonds.", "properties": {}}, "caveats": ["The potential feels no long-range field, and it sets where the ions near the interface end up, and so the interface's dipole. Melting eight pairs again in r²SCAN moved their mean barriers by up to 0.7 eV, and the standard errors leave that out.", "A stack has a gap if r²SCAN gives it over 0.3 eV at its one k-point. The others are averaged in, and the mean is unsound if they are the majority.", "By our own rule, a cell is partly crystallised if its cations' strongest Bragg peak is over half a perfect crystal's. Glassy ones have 0.15 to 0.4 of it, and some lie between.", "The hybrid's gaps of these glasses can miss those of real films by about 2 eV either way. Silica's is 9.9 eV against a measured 8.9 (Afanas'ev and Stesmans, 2000)."], "caution": "Some of these results are doubtful; see the notes after them.", "this_stack": {"electron_barrier_ev": 3.596, "hole_barrier_ev": 4.245, "r2scan_gap_at_one_k_point_ev": 0.639}, "mean_of_all_stacks": {"electron_barrier_ev": 3.908, "hole_barrier_ev": 3.934, "percent_with_a_gap": 70.0}, "partly_crystallised": false, "strongest_bragg_peak_of_the_cations": 0.195, "mean_atom_of_the_channel_faces": {"bonds_to_insulator_anions": 2.125, "bonds_to_insulator_cations": 0.188, "bonds_along_the_face": 0.0, "share_with_under_four_bonds": 0.0}, "largest_force_left_ev_angstrom": 0.194, "quench_ps": 13.8, "structure_from_learned_potential": {"lattice_angstrom": [[11.592, 0.0, 0.0], [0.0, 11.592, 0.0], [0.0, 0.0, 32.885]], "sites_fractional": [["Ge", 0.0314, 0.0144, 0.4429], ["Ge", 0.2204, 0.2398, 0.4417], ["Ge", 0.008, 0.4761, 0.443], ["Ge", 0.2274, 0.762, 0.4474], ["Ge", 0.513, 0.0005, 0.4374], ["Ge", 0.7754, 0.3073, 0.4374], ["Ge", 0.5281, 0.5249, 0.4436], ["Ge", 0.7293, 0.7362, 0.4471], ["Ge", 0.1215, 0.3685, 0.3936], ["Sn", 0.3698, 0.1287, 0.3977], ["Ge", 0.1224, 0.8779, 0.3953], ["Sn", 0.3677, 0.6311, 0.4031], ["Ge", 0.6296, 0.3962, 0.3936], ["Sn", 0.868, 0.1242, 0.4035], ["Ge", 0.6292, 0.8659, 0.3972], ["Sn", 0.8879, 0.6325, 0.4033], ["Ge", 0.9958, 0.2453, 0.3526], ["Ge", 0.2476, 0.9966, 0.3517], ["Ge", 0.0031, 0.7564, 0.3525], ["Ge", 0.2479, 0.4972, 0.3541], ["Ge", 0.5066, 0.2583, 0.3538], ["Ge", 0.747, 0.9956, 0.3541], ["Ge", 0.4989, 0.7506, 0.3536], ["Ge", 0.7581, 0.5104, 0.3521], ["Ge", 0.125, 0.125, 0.3099], ["Ge", 0.375, 0.375, 0.3099], ["Ge", 0.125, 0.625, 0.3099], ["Ge", 0.375, 0.875, 0.3099], ["Ge", 0.625, 0.125, 0.3099], ["Ge", 0.875, 0.375, 0.3099], ["Ge", 0.625, 0.625, 0.3099], ["Ge", 0.875, 0.875, 0.3099], ["Ge", 0.0041, 0.9959, 0.2673], ["Ge", 0.2459, 0.2541, 0.2673], ["Ge", 0.0041, 0.4959, 0.2673], ["Ge", 0.2459, 0.7541, 0.2673], ["Ge", 0.5041, 0.9959, 0.2673], ["Ge", 0.7459, 0.2541, 0.2673], ["Ge", 0.5041, 0.4959, 0.2673], ["Ge", 0.7459, 0.7541, 0.2673], ["Ge", 0.125, 0.375, 0.2218], ["Sn", 0.375, 0.125, 0.2218], ["Ge", 0.125, 0.875, 0.2218], ["Sn", 0.375, 0.625, 0.2218], ["Ge", 0.625, 0.375, 0.2218], ["Sn", 0.875, 0.125, 0.2218], ["Ge", 0.625, 0.875, 0.2218], ["Sn", 0.875, 0.625, 0.2218], ["Ge", 0.0041, 0.2541, 0.1762], ["Ge", 0.2459, 0.9959, 0.1762], ["Ge", 0.0041, 0.7541, 0.1762], ["Ge", 0.2459, 0.4959, 0.1762], ["Ge", 0.5041, 0.2541, 0.1762], ["Ge", 0.7459, 0.9959, 0.1762], ["Ge", 0.5041, 0.7541, 0.1762], ["Ge", 0.7459, 0.4959, 0.1762], ["Ge", 0.125, 0.125, 0.1336], ["Ge", 0.375, 0.375, 0.1336], ["Ge", 0.125, 0.625, 0.1336], ["Ge", 0.375, 0.875, 0.1336], ["Ge", 0.625, 0.125, 0.1336], ["Ge", 0.875, 0.375, 0.1336], ["Ge", 0.625, 0.625, 0.1336], ["Ge", 0.875, 0.875, 0.1336], ["Ge", 0.9977, 0.0067, 0.089], ["Ge", 0.2476, 0.256, 0.0922], ["Ge", 0.0065, 0.4923, 0.0909], ["Ge", 0.2458, 0.7556, 0.0887], ["Ge", 0.5122, 0.9885, 0.0904], ["Ge", 0.7525, 0.2504, 0.0893], ["Ge", 0.499, 0.4939, 0.09], ["Ge", 0.7427, 0.7594, 0.0917], ["Ge", 0.165, 0.4093, 0.0488], ["Sn", 0.3818, 0.1242, 0.0492], ["Ge", 0.1295, 0.89, 0.0454], ["Sn", 0.3501, 0.5982, 0.0416], ["Ge", 0.6236, 0.3733, 0.0463], ["Sn", 0.9197, 0.1744, 0.0404], ["Ge", 0.6427, 0.8841, 0.0413], ["Sn", 0.8691, 0.6235, 0.0497], ["Ge", 0.1252, 0.2932, 0.9835], ["Ge", 0.2395, 0.0316, 0.9977], ["Ge", 0.0048, 0.7559, 0.0088], ["Ge", 0.3314, 0.4937, 0.9656], ["Ge", 0.5383, 0.2165, 0.0032], ["Ge", 0.7727, 0.0487, 0.9969], ["Ge", 0.5177, 0.7347, 0.0044], ["Ge", 0.7146, 0.5242, 0.0048], ["Mg", 0.3685, 0.7112, 0.8176], ["Si", 0.8459, 0.029, 0.8993], ["Mg", 0.0838, 0.6885, 0.8352], ["O", 0.362, 0.8783, 0.8127], ["O", 0.8374, 0.4083, 0.8867], ["O", 0.9987, 0.0192, 0.6325], ["O", 0.0884, 0.481, 0.488], ["Mg", 0.3894, 0.3749, 0.8345], ["Mg", 0.6798, 0.94, 0.6152], ["O", 0.2189, 0.9468, 0.6127], ["O", 0.9047, 0.1293, 0.872], ["O", 0.448, 0.4619, 0.9315], ["O", 0.7738, 0.4497, 0.9627], ["Mg", 0.6056, 0.4012, 0.5258], ["Si", 0.0766, 0.2793, 0.7628], ["O", 0.4227, 0.9068, 0.7129], ["Si", 0.8853, 0.1044, 0.6406], ["O", 0.69, 0.8438, 0.5643], ["O", 0.8357, 0.7101, 0.9171], ["O", 0.6354, 0.7927, 0.8877], ["O", 0.6281, 0.2204, 0.6897], ["Si", 0.6814, 0.0959, 0.692], ["O", 0.0545, 0.0755, 0.5441], ["O", 0.3973, 0.2106, 0.7306], ["O", 0.3263, 0.9874, 0.9506], ["O", 0.3014, 0.434, 0.63], ["Mg", 0.83, 0.3813, 0.6244], ["O", 0.0471, 0.645, 0.6964], ["O", 0.7655, 0.8161, 0.4918], ["Mg", 0.3474, 0.579, 0.5922], ["O", 0.0343, 0.5267, 0.8442], ["O", 0.8835, 0.4632, 0.5783], ["O", 0.6332, 0.9053, 0.8188], ["O", 0.851, 0.9681, 0.7866], ["O", 0.4018, 0.6118, 0.6573], ["Si", 0.5566, 0.925, 0.7039], ["O", 0.2824, 0.8912, 0.4698], ["O", 0.3073, 0.212, 0.6533], ["Si", 0.0279, 0.9454, 0.5342], ["O", 0.6961, 0.3014, 0.4846], ["O", 0.1278, 0.8567, 0.5497], ["Si", 0.725, 0.6834, 0.8879], ["O", 0.0774, 0.6421, 0.9807], ["Mg", 0.2002, 0.1588, 0.8276], ["O", 0.0725, 0.8341, 0.6586], ["O", 0.8885, 0.3908, 0.458], ["Si", 0.0702, 0.7825, 0.7055], ["Mg", 0.4488, 0.726, 0.6972], ["Si", 0.9316, 0.5883, 0.5752], ["O", 0.5108, 0.1151, 0.7952], ["O", 0.789, 0.0786, 0.607], ["O", 0.7726, 0.6604, 0.8427], ["O", 0.9596, 0.842, 0.7279], ["Si", 0.619, 0.1833, 0.4926], ["Si", 0.3527, 0.9418, 0.5083], ["O", 0.7932, 0.8563, 0.6468], ["Mg", 0.2525, 0.1427, 0.707], ["Mg", 0.7734, 0.7804, 0.6976], ["O", 0.6311, 0.6275, 0.4642], ["Si", 0.1498, 0.5746, 0.5187], ["O", 0.0634, 0.1706, 0.7927], ["O", 0.606, 0.5573, 0.7408], ["Si", 0.7311, 0.4415, 0.916], ["O", 0.2577, 0.496, 0.711], ["O", 0.0561, 0.6055, 0.5534], ["O", 0.3543, 0.865, 0.5491], ["O", 0.6745, 0.3225, 0.5757], ["Mg", 0.2296, 0.628, 0.7486], ["O", 0.4929, 0.981, 0.8767], ["O", 0.4704, 0.233, 0.9532], ["O", 0.0633, 0.7273, 0.9043], ["O", 0.1304, 0.3951, 0.785], ["O", 0.6034, 0.7963, 0.6987], ["O", 0.6323, 0.3428, 0.9113], ["O", 0.2239, 0.5635, 0.9275], ["Mg", 0.8665, 0.5164, 0.8416], ["O", 0.9503, 0.3065, 0.7433], ["Si", 0.4976, 0.575, 0.7708], ["O", 0.9556, 0.4556, 0.6619], ["O", 0.2199, 0.6555, 0.8062], ["O", 0.4817, 0.2903, 0.6189], ["Si", 0.581, 0.3894, 0.6047], ["Mg", 0.3567, 0.3869, 0.5211], ["O", 0.1708, 0.6874, 0.4891], ["O", 0.1583, 0.1419, 0.9734], ["Mg", 0.6179, 0.4211, 0.6989], ["O", 0.7566, 0.3852, 0.7253], ["O", 0.6421, 0.0121, 0.732], ["Si", 0.392, 0.1518, 0.7762], ["O", 0.1681, 0.0173, 0.6895], ["O", 0.8181, 0.0821, 0.685], ["O", 0.5937, 0.1314, 0.4472], ["O", 0.1247, 0.1273, 0.4612], ["Mg", 0.2971, 0.9044, 0.754], ["O", 0.9233, 0.238, 0.6422], ["O", 0.556, 0.0455, 0.5795], ["O", 0.96, 0.8402, 0.9659], ["O", 0.9202, 0.9098, 0.8915], ["Si", 0.1274, 0.4271, 0.8337], ["O", 0.1909, 0.7877, 0.7292], ["Si", 0.942, 0.5906, 0.6681], ["Mg", 0.6853, 0.1554, 0.5724], ["Mg", 0.6697, 0.7452, 0.8047], ["O", 0.2675, 0.5244, 0.5385], ["O", 0.5286, 0.6515, 0.8113], ["Mg", 0.4295, 0.1399, 0.5603], ["O", 0.911, 0.8827, 0.5557], ["O", 0.4885, 0.9451, 0.4897], ["O", 0.641, 0.1186, 0.9836], ["O", 0.6594, 0.4352, 0.6414], ["O", 0.7138, 0.0111, 0.8834], ["O", 0.2515, 0.4494, 0.8545], ["Mg", 0.4676, 0.2358, 0.6784], ["Si", 0.2406, 0.8406, 0.5793], ["O", 0.6172, 0.6293, 0.9844], ["O", 0.7854, 0.753, 0.7616], ["O", 0.4485, 0.4045, 0.6922], ["O", 0.3216, 0.2553, 0.8011], ["Si", 0.3462, 0.8499, 0.9384], ["O", 0.0443, 0.3313, 0.9405], ["Si", 0.4954, 0.3349, 0.9193], ["O", 0.5928, 0.0082, 0.664], ["O", 0.945, 0.6534, 0.6215], ["Mg", 0.9112, 0.1099, 0.8094], ["O", 0.3042, 0.2652, 0.571], ["O", 0.4285, 0.2775, 0.8815], ["O", 0.3354, 0.8364, 0.8887], ["Si", 0.8011, 0.8001, 0.5401], ["O", 0.005, 0.9248, 0.4851], ["O", 0.8398, 0.0554, 0.9472], ["Si", 0.8187, 0.3307, 0.7638], ["Mg", 0.182, 0.1671, 0.5258], ["O", 0.4861, 0.4533, 0.4874], ["Si", 0.1507, 0.6762, 0.941], ["Mg", 0.01, 0.316, 0.6849], ["Mg", 0.6691, 0.0563, 0.789], ["O", 0.2909, 0.0568, 0.8638], ["O", 0.8406, 0.6703, 0.5497], ["Si", 0.3511, 0.493, 0.6746], ["O", 0.9812, 0.7825, 0.8065], ["O", 0.5058, 0.4714, 0.574], ["O", 0.3193, 0.0697, 0.5212], ["O", 0.2602, 0.3553, 0.9585], ["O", 0.4012, 0.6612, 0.7491], ["O", 0.6957, 0.0912, 0.5164], ["Si", 0.3351, 0.2998, 0.6173], ["O", 0.6702, 0.5628, 0.9028], ["O", 0.2499, 0.2925, 0.4898], ["Mg", 0.328, 0.3693, 0.7464], ["O", 0.2354, 0.7795, 0.9553], ["O", 0.8251, 0.6207, 0.6921], ["O", 0.8325, 0.4473, 0.7912], ["Mg", 0.9319, 0.835, 0.6198], ["O", 0.2608, 0.7183, 0.5977], ["Mg", 0.6062, 0.9538, 0.5332], ["Mg", 0.1763, 0.3984, 0.9078], ["Mg", 0.7764, 0.5579, 0.7454], ["Si", 0.62, 0.9205, 0.8668], ["Si", 0.8964, 0.8393, 0.7746], ["Si", 0.124, 0.9655, 0.6487], ["Si", 0.9428, 0.7983, 0.9196], ["Mg", 0.3965, 0.1207, 0.9091], ["O", 0.2826, 0.064, 0.769], ["O", 0.4335, 0.4559, 0.7842], ["O", 0.0929, 0.3079, 0.8592], ["O", 0.1497, 0.2694, 0.7211], ["O", 0.5141, 0.2362, 0.5195], ["O", 0.7845, 0.2092, 0.7856], ["Mg", 0.9523, 0.2824, 0.8938], ["O", 0.4628, 0.7989, 0.9574], ["Si", 0.3655, 0.9412, 0.8557]]}, "structure_after_r2scan": {"lattice_angstrom": [[11.592, 0.0, 0.0], [0.0, 11.592, 0.0], [0.0, 0.0, 32.885]], "sites_fractional": [["Ge", 0.0308, 0.0108, 0.4427], ["Ge", 0.2177, 0.2364, 0.4406], ["Ge", 0.0058, 0.4733, 0.4411], ["Ge", 0.2234, 0.7581, 0.4465], ["Ge", 0.5096, 0.9955, 0.4359], ["Ge", 0.7761, 0.3062, 0.4361], ["Ge", 0.5285, 0.5215, 0.4427], ["Ge", 0.7252, 0.734, 0.4455], ["Ge", 0.1202, 0.3658, 0.3928], ["Sn", 0.3673, 0.1254, 0.3976], ["Ge", 0.1203, 0.8754, 0.3949], ["Sn", 0.367, 0.629, 0.4034], ["Ge", 0.6297, 0.3942, 0.393], ["Sn", 0.8671, 0.1214, 0.4044], ["Ge", 0.6265, 0.8632, 0.3962], ["Sn", 0.8875, 0.6329, 0.4036], ["Ge", 0.9945, 0.243, 0.352], ["Ge", 0.246, 0.9941, 0.351], ["Ge", 0.0015, 0.7552, 0.3514], ["Ge", 0.2467, 0.4957, 0.3534], ["Ge", 0.5056, 0.2561, 0.3534], ["Ge", 0.7464, 0.9948, 0.3537], ["Ge", 0.4968, 0.7487, 0.3527], ["Ge", 0.7576, 0.5096, 0.3516], ["Ge", 0.125, 0.125, 0.3099], ["Ge", 0.375, 0.375, 0.3099], ["Ge", 0.125, 0.625, 0.3099], ["Ge", 0.375, 0.875, 0.3099], ["Ge", 0.625, 0.125, 0.3099], ["Ge", 0.875, 0.375, 0.3099], ["Ge", 0.625, 0.625, 0.3099], ["Ge", 0.875, 0.875, 0.3099], ["Ge", 0.0041, 0.9959, 0.2673], ["Ge", 0.2459, 0.2541, 0.2673], ["Ge", 0.0041, 0.4959, 0.2673], ["Ge", 0.2459, 0.7541, 0.2673], ["Ge", 0.5041, 0.9959, 0.2673], ["Ge", 0.7459, 0.2541, 0.2673], ["Ge", 0.5041, 0.4959, 0.2673], ["Ge", 0.7459, 0.7541, 0.2673], ["Ge", 0.125, 0.375, 0.2218], ["Sn", 0.375, 0.125, 0.2218], ["Ge", 0.125, 0.875, 0.2218], ["Sn", 0.375, 0.625, 0.2218], ["Ge", 0.625, 0.375, 0.2218], ["Sn", 0.875, 0.125, 0.2218], ["Ge", 0.625, 0.875, 0.2218], ["Sn", 0.875, 0.625, 0.2218], ["Ge", 0.0041, 0.2541, 0.1762], ["Ge", 0.2459, 0.9959, 0.1762], ["Ge", 0.0041, 0.7541, 0.1762], ["Ge", 0.2459, 0.4959, 0.1762], ["Ge", 0.5041, 0.2541, 0.1762], ["Ge", 0.7459, 0.9959, 0.1762], ["Ge", 0.5041, 0.7541, 0.1762], ["Ge", 0.7459, 0.4959, 0.1762], ["Ge", 0.125, 0.125, 0.1336], ["Ge", 0.375, 0.375, 0.1336], ["Ge", 0.125, 0.625, 0.1336], ["Ge", 0.375, 0.875, 0.1336], ["Ge", 0.625, 0.125, 0.1336], ["Ge", 0.875, 0.375, 0.1336], ["Ge", 0.625, 0.625, 0.1336], ["Ge", 0.875, 0.875, 0.1336], ["Ge", 0.9971, 0.0085, 0.0895], ["Ge", 0.2455, 0.2567, 0.0926], ["Ge", 0.0043, 0.4925, 0.0915], ["Ge", 0.2438, 0.7551, 0.0892], ["Ge", 0.5124, 0.988, 0.0909], ["Ge", 0.7533, 0.2495, 0.0895], ["Ge", 0.4967, 0.4936, 0.0903], ["Ge", 0.7415, 0.7592, 0.092], ["Ge", 0.1613, 0.4098, 0.0502], ["Sn", 0.3798, 0.1237, 0.0502], ["Ge", 0.1281, 0.8901, 0.0466], ["Sn", 0.3435, 0.5941, 0.0418], ["Ge", 0.6219, 0.3727, 0.0478], ["Sn", 0.9185, 0.1729, 0.0397], ["Ge", 0.6392, 0.8817, 0.0411], ["Sn", 0.865, 0.6209, 0.0496], ["Ge", 0.1121, 0.2902, 0.9877], ["Ge", 0.2377, 0.0306, 0.9998], ["Ge", 0.0006, 0.7574, 0.0119], ["Ge", 0.3181, 0.4922, 0.9664], ["Ge", 0.5317, 0.2191, 0.0043], ["Ge", 0.7656, 0.0464, 0.9996], ["Ge", 0.5115, 0.7327, 0.007], ["Ge", 0.7087, 0.5223, 0.0057], ["Mg", 0.3686, 0.6982, 0.8153], ["Si", 0.8363, 0.0281, 0.9016], ["Mg", 0.0822, 0.6912, 0.8284], ["O", 0.3594, 0.8642, 0.8145], ["O", 0.8239, 0.4113, 0.8871], ["O", 0.9946, 0.0151, 0.6301], ["O", 0.0887, 0.4788, 0.4857], ["Mg", 0.3736, 0.3653, 0.8332], ["Mg", 0.6743, 0.9362, 0.6132], ["O", 0.2181, 0.9396, 0.6129], ["O", 0.894, 0.1281, 0.874], ["O", 0.4362, 0.4585, 0.9339], ["O", 0.7605, 0.4453, 0.963], ["Mg", 0.6054, 0.394, 0.5242], ["Si", 0.072, 0.2765, 0.7641], ["O", 0.4197, 0.927, 0.7152], ["Si", 0.8832, 0.1014, 0.6392], ["O", 0.6883, 0.8363, 0.5632], ["O", 0.8261, 0.7102, 0.9213], ["O", 0.6278, 0.7915, 0.8896], ["O", 0.623, 0.2134, 0.6894], ["Si", 0.6806, 0.0899, 0.6906], ["O", 0.0557, 0.069, 0.5437], ["O", 0.3906, 0.1931, 0.7282], ["O", 0.3185, 0.9843, 0.9522], ["O", 0.2937, 0.4199, 0.6283], ["Mg", 0.8241, 0.3756, 0.6224], ["O", 0.0354, 0.6435, 0.6952], ["O", 0.7605, 0.8164, 0.4901], ["Mg", 0.3458, 0.5704, 0.5907], ["O", 0.0258, 0.5386, 0.8403], ["O", 0.8763, 0.4603, 0.5769], ["O", 0.6301, 0.9006, 0.8202], ["O", 0.8428, 0.9717, 0.7858], ["O", 0.408, 0.5902, 0.6547], ["Si", 0.5502, 0.924, 0.7033], ["O", 0.2788, 0.8879, 0.4682], ["O", 0.3004, 0.1976, 0.6507], ["Si", 0.0267, 0.9394, 0.5337], ["O", 0.6961, 0.2963, 0.4833], ["O", 0.1195, 0.8474, 0.5522], ["Si", 0.7191, 0.6842, 0.8903], ["O", 0.0718, 0.6415, 0.9844], ["Mg", 0.204, 0.1227, 0.8189], ["O", 0.0651, 0.8293, 0.6568], ["O", 0.8857, 0.3912, 0.4579], ["Si", 0.0616, 0.7808, 0.7041], ["Mg", 0.4916, 0.6735, 0.6961], ["Si", 0.9283, 0.5839, 0.5731], ["O", 0.5096, 0.106, 0.7934], ["O", 0.7844, 0.0772, 0.6064], ["O", 0.7699, 0.6623, 0.8455], ["O", 0.9498, 0.8424, 0.7257], ["Si", 0.6201, 0.1776, 0.4903], ["Si", 0.3503, 0.936, 0.5066], ["O", 0.7889, 0.8562, 0.6455], ["Mg", 0.2441, 0.1336, 0.7048], ["Mg", 0.7733, 0.7859, 0.6972], ["O", 0.6314, 0.6235, 0.4637], ["Si", 0.1482, 0.5703, 0.5173], ["O", 0.0581, 0.1678, 0.7943], ["O", 0.5904, 0.5518, 0.7331], ["Si", 0.7169, 0.4427, 0.9162], ["O", 0.2543, 0.4875, 0.7086], ["O", 0.0551, 0.5964, 0.5529], ["O", 0.3472, 0.8593, 0.5475], ["O", 0.6715, 0.3152, 0.5748], ["Mg", 0.2281, 0.6235, 0.7443], ["O", 0.4855, 0.9747, 0.8776], ["O", 0.4625, 0.2297, 0.954], ["O", 0.0541, 0.7284, 0.9088], ["O", 0.1241, 0.3911, 0.7866], ["O", 0.6002, 0.7963, 0.6987], ["O", 0.6181, 0.3445, 0.9106], ["O", 0.2119, 0.5607, 0.9294], ["Mg", 0.8594, 0.5162, 0.8413], ["O", 0.9462, 0.307, 0.7444], ["Si", 0.4913, 0.5646, 0.7683], ["O", 0.9446, 0.4533, 0.6616], ["O", 0.2195, 0.6478, 0.8025], ["O", 0.4765, 0.2778, 0.617], ["Si", 0.5747, 0.379, 0.6032], ["Mg", 0.3558, 0.3834, 0.5195], ["O", 0.1692, 0.6866, 0.4896], ["O", 0.1529, 0.1406, 0.9777], ["Mg", 0.6103, 0.3931, 0.6967], ["O", 0.7503, 0.3796, 0.7248], ["O", 0.6456, 0.0056, 0.7304], ["Si", 0.3904, 0.1386, 0.774], ["O", 0.1551, 0.011, 0.689], ["O", 0.8176, 0.0804, 0.6839], ["O", 0.5916, 0.1254, 0.4457], ["O", 0.1219, 0.1253, 0.4608], ["Mg", 0.298, 0.8897, 0.7532], ["O", 0.9225, 0.2348, 0.6413], ["O", 0.5556, 0.0368, 0.577], ["O", 0.9504, 0.8409, 0.9695], ["O", 0.9105, 0.9085, 0.8946], ["Si", 0.1136, 0.431, 0.8346], ["O", 0.1806, 0.7839, 0.7286], ["Si", 0.9317, 0.5892, 0.6662], ["Mg", 0.6835, 0.1486, 0.5697], ["Mg", 0.6684, 0.7414, 0.8059], ["O", 0.2656, 0.5195, 0.5371], ["O", 0.5312, 0.6387, 0.8081], ["Mg", 0.4295, 0.1326, 0.5578], ["O", 0.9058, 0.8813, 0.554], ["O", 0.4865, 0.9371, 0.4883], ["O", 0.6368, 0.1223, 0.9869], ["O", 0.6513, 0.4253, 0.6404], ["O", 0.7045, 0.0095, 0.8858], ["O", 0.2394, 0.4427, 0.8558], ["Mg", 0.4615, 0.2115, 0.6753], ["Si", 0.2377, 0.8333, 0.5792], ["O", 0.6119, 0.6282, 0.9869], ["O", 0.7808, 0.7544, 0.7619], ["O", 0.4389, 0.3836, 0.6908], ["O", 0.3179, 0.2424, 0.7987], ["Si", 0.3402, 0.8459, 0.941], ["O", 0.0315, 0.3236, 0.9442], ["Si", 0.4822, 0.3324, 0.9199], ["O", 0.5888, 0.0058, 0.6627], ["O", 0.9375, 0.6498, 0.6195], ["Mg", 0.904, 0.1114, 0.8117], ["O", 0.3005, 0.2553, 0.5687], ["O", 0.4135, 0.2742, 0.8826], ["O", 0.3286, 0.8296, 0.8917], ["Si", 0.7989, 0.7964, 0.5378], ["O", 0.009, 0.9179, 0.4846], ["O", 0.8307, 0.0569, 0.9494], ["Si", 0.8132, 0.3303, 0.7642], ["Mg", 0.1819, 0.1627, 0.5245], ["O", 0.4867, 0.4497, 0.4867], ["Si", 0.1424, 0.6752, 0.9439], ["Mg", 0.0035, 0.3153, 0.6852], ["Mg", 0.6684, 0.0479, 0.7879], ["O", 0.2835, 0.0443, 0.8637], ["O", 0.8421, 0.6672, 0.5462], ["Si", 0.3469, 0.4763, 0.6721], ["O", 0.9818, 0.796, 0.8046], ["O", 0.4987, 0.4602, 0.5727], ["O", 0.3189, 0.0644, 0.519], ["O", 0.247, 0.3546, 0.9614], ["O", 0.3994, 0.6565, 0.747], ["O", 0.6971, 0.0848, 0.514], ["Si", 0.3292, 0.2869, 0.6151], ["O", 0.6583, 0.5659, 0.9047], ["O", 0.2501, 0.2886, 0.4885], ["Mg", 0.3237, 0.3555, 0.7434], ["O", 0.2316, 0.7742, 0.959], ["O", 0.8144, 0.6223, 0.6898], ["O", 0.8203, 0.4503, 0.7903], ["Mg", 0.9257, 0.8324, 0.6173], ["O", 0.2624, 0.7116, 0.5977], ["Mg", 0.6078, 0.9461, 0.5303], ["Mg", 0.1603, 0.3915, 0.9093], ["Mg", 0.7652, 0.551, 0.7411], ["Si", 0.614, 0.9178, 0.8679], ["Si", 0.8903, 0.8438, 0.7732], ["Si", 0.1185, 0.96, 0.6472], ["Si", 0.9341, 0.7981, 0.9232], ["Mg", 0.3864, 0.1155, 0.9084], ["O", 0.2791, 0.0486, 0.7709], ["O", 0.4271, 0.4468, 0.7822], ["O", 0.0612, 0.3265, 0.8623], ["O", 0.1462, 0.2631, 0.7225], ["O", 0.5162, 0.2288, 0.5182], ["O", 0.78, 0.2106, 0.7869], ["Mg", 0.934, 0.2827, 0.8972], ["O", 0.4583, 0.7991, 0.9599], ["Si", 0.36, 0.9289, 0.8572]]}, "definitions": "The barrier for holes is the channel's valence edge less the insulator's, and that for electrons is the insulator's conduction edge less the channel's. By our own rule, the glass's valence edge passes over one filled level for every 20 anions, which in oxides usually puts it 0.2 to 0.7 eV under the highest, and with nitrogen can put it further. Its conduction edge passes over up to as many empty levels that are spread over fewer than ten atoms.", "notes_on_the_results": {"caveats": ["The channel has next to no gap in this calculation, and any that the real one has would lower the barrier for electrons."]}, "run_times": ["r²SCAN and HSE06 on the channel's crystal in our DFT code (8 atoms): 55 s on 16 vCPUs (Intel Xeon).", "melt, quench and vibrations of the glass with PET-MAD, 6 runs (120 atoms): 3,242 to 4,259 s each on 4 vCPUs (AMD EPYC).", "r²SCAN relaxation of the glass in our DFT code, 6 runs (120 atoms): 161 to 710 s each on 16 vCPUs (Intel Xeon).", "levels of the glass in our DFT code, once with HSE06 and twice with dielectric-dependent PBE0, 6 runs (120 atoms): 285 to 844 s each on 16 vCPUs (AMD EPYC, Intel Xeon).", "melt and quench of the insulator on the channel with PET-MAD, 10 runs (259 atoms): 1,016 to 1,656 s each on 16 vCPUs (AMD EPYC).", "r²SCAN relaxation of the stack in our DFT code, 10 runs (259 atoms): 258 to 448 s each on 16 vCPUs (AMD EPYC, Intel Xeon)."]}